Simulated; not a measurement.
{"formula": "ZrMoO5", "space_group": "C2/c", "property": "dielectric response", "method": {"name": "r²SCAN perturbation theory, at 0 K", "program": "dft", "known_error": "In our tests against measurements, in r²SCAN, electronic permittivities under 5, in transition metals' compounds, were typically 10% off (4 crystals)."}, "notes": ["The indices and the reflectance, at normal incidence, hold well below the gap and above the vibrations, and the polarisability is by Clausius and Mossotti's relation. A single permittivity is a mean over directions, and the single index and the reflectance follow from the mean electronic permittivity. The principal indices are listed lowest first, and the birefringence is their spread.", "Tensors have x along a and y in the plane of a and b, and a Born tensor is that of the atom at its site's listed position, with a row for each direction of the field. An element's sites are numbered in the structure's order.", "The listed frequencies are harmonic, at Γ and transverse, with each degenerate set given once. Stability away from Γ wasn't calculated.", "The remaining notes are on the crystal's structure and ground state.", "The gap in r²SCAN is typically 20 to 30% too narrow, by our tests."], "caution": "Some of these results are doubtful; see the notes after them.", "values": {"static_permittivity": null, "electronic_permittivity": 3.78, "ionic_permittivity": null, "refractive_index": 1.94, "principal_refractive_indices": [1.835, 1.946, 2.044], "birefringence": 0.209, "reflectance_below_the_gap": 0.103, "electronic_polarisability_Å3_per_formula_unit": 13.2, "static_permittivity_tensor": null, "electronic_permittivity_tensor": [[3.87, 0, -0.16], [0, 3.37, 0], [-0.16, 0, 4.09]], "born_charges_e": [{"site": "Zr", "mean": 6.6, "tensor": [[6.81, -0.39, -0.96], [-1.85, 4.98, -0.33], [-1.16, 0.84, 8.01]]}, {"site": "Mo", "mean": 4.28, "tensor": [[4.42, 0, 0.35], [0, 4.26, 0], [0.5, 0, 4.17]]}, {"site": "O1", "mean": -3.18, "tensor": [[-2.74, 0, 2.22], [0, -1.35, 0], [2.24, 0, -5.45]]}, {"site": "O2", "mean": -1.8, "tensor": [[-0.9, 0.72, 0.57], [0.72, -2.61, -1.19], [0.59, -1.47, -1.88]]}, {"site": "O3", "mean": -2.05, "tensor": [[-3.35, -1.13, -1.38], [-1.51, -1.33, -0.71], [-1.38, -0.47, -1.49]]}], "infrared_active_frequencies_cm-1": [32, 77, 92, 134, 137, 155, 169, 202, 224, 283, 303, 304, 329, 342, 377, 404, 410, 804, 821, 827, 952], "permittivity_that_each_adds": null, "other_optical_frequencies_cm-1": [48, 89, 139, 156, 158, 264, 269, 277, 302, 352, 371, 380, 384, 744, 819, 821, 959, 973], "highest_polar_longitudinal_frequency_cm-1": 974}, "structure": {"cell": {"a": 8.261, "b": 8.178, "c": 7.812, "beta": 119.01}, "sites": [["Zr", "4a", 0, 0, 0], ["Mo", "4e", 0, 0.385, 0.25], ["O", "4e", 0, 0.9515, 0.25], ["O", "8f", -0.0128, 0.2568, 0.062], ["O", "8f", 0.2016, 0.5059, 0.3435]], "relaxed_in": "r²SCAN", "starting_structure": "a calculated one from the Alexandria database"}, "ground_state": {"method": "r²SCAN", "program": "dft", "energy_above_hull_meV_per_atom": 88, "magnetic_order": "none"}, "notes_on_the_results": {"notes": ["The static permittivity is too unsure to count as a result. A polar vibration, at 32 cm⁻¹, is too near zero to tell whether the crystal would distort, since for such a vibration a real frequency under 34 cm⁻¹ can't be told from an imaginary one. As calculated, the static permittivity would be 17.1 along b, and from 28.3 to 166 in the plane of a and c, with a mean of 70.4. The polar vibrations' mean frequency, weighted by what each adds and taken over inverse squares, is only roughly 36 cm⁻¹.", "The lowest optical vibration's kinetic energy is 95% O, and the highest one's 100% O.", "The structure's symmetry forbids piezoelectricity."]}, "run_times": {"this_property": ["r²SCAN DFPT Γ-point phonons, permittivity and Born charges with their ground state (14 atoms, 64 k-points, further k-points of its own for the field's response): 45 s on 16 vCPUs (AMD EPYC)."]}}